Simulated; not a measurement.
{"material": "amorphous In₇₄Mg₂₆ oxide", "nominal_atomic_percent": {"In": 31.22, "Mg": 10.97, "O": 57.81}, "how_its_cells_were_made": "The learned potential PET-MAD-S 1.6 cooled 6 melts of about 100 atoms (starting temperature 3100 to 3600 K) at 72 to 670 K/ps, with its pressure corrected to DFT's, to 45% of their starting temperature, and then to 300 K in a few ps. VASP, in r²SCAN+rVV10 without spin, then relaxed each glass's atoms and volume at 0 K. Springs kept the hot anions from pairing. So fast a quench leaves more disorder than a real glass has, and the composition may really crystallise or unmix.", "cell": "Number 1 of 6. One cell's values scatter about the glass's.", "atoms_in_the_cell": {"In": 32, "Mg": 11, "O": 59}, "structure": {"method": "A learned potential's quench, last relaxed in r²SCAN+rVV10 by our DFT code.", "cubic_cell_side_angstrom": 10.999, "positions_angstrom": {"In": [[10.17, 8.25, 2.63], [8.37, 0.37, 2.28], [10.08, 5.62, 5.78], [0.36, 4.35, 9.03], [6.02, 10.67, 10.89], [2.71, 8.9, 2.75], [10.22, 9.36, 7.81], [1.05, 8.04, 5.24], [8.71, 1.08, 10.14], [8.18, 4.13, 10.8], [6.77, 2.57, 4.8], [6.48, 9.06, 2.8], [3.43, 3.65, 9.11], [10.71, 2.29, 4.47], [5.51, 10.73, 5.34], [6.92, 9.13, 8.05], [10.75, 4.86, 2.38], [2.62, 3.04, 3.13], [0.59, 1.32, 8.16], [8.02, 8.0, 10.89], [1.78, 7.19, 8.49], [5.15, 3.33, 0.86], [0.33, 10.16, 10.83], [2.89, 5.73, 5.99], [6.2, 1.9, 8.1], [4.97, 6.6, 9.26], [3.06, 2.32, 6.13], [4.54, 6.26, 3.26], [6.66, 5.46, 6.15], [3.12, 9.93, 8.07], [2.76, 5.79, 0.61], [3.13, 0.74, 0.14]], "Mg": [[1.75, 10.74, 5.09], [4.82, 8.0, 6.15], [8.33, 8.32, 5.16], [7.53, 5.5, 2.64], [8.96, 3.02, 7.65], [0.22, 2.45, 0.38], [4.55, 0.51, 2.97], [9.03, 6.43, 8.39], [10.42, 6.46, 0.2], [3.85, 8.79, 0.19], [8.77, 0.37, 5.75]], "O": [[10.27, 2.57, 9.34], [5.08, 9.82, 7.17], [2.62, 4.01, 4.96], [10.16, 8.48, 0.51], [0.94, 6.32, 1.52], [4.07, 10.33, 9.88], [8.64, 9.46, 3.45], [4.86, 6.13, 5.34], [3.15, 7.33, 10.09], [1.89, 4.1, 10.53], [2.68, 7.13, 4.24], [3.56, 10.23, 4.23], [2.3, 0.52, 7.01], [10.09, 1.7, 6.53], [4.81, 10.04, 1.56], [7.56, 9.65, 1.01], [1.64, 1.58, 4.52], [8.81, 1.51, 4.03], [3.72, 7.44, 1.68], [0.85, 9.34, 3.51], [6.01, 7.1, 7.57], [4.66, 4.93, 10.45], [1.34, 1.1, 10.28], [0.69, 2.95, 2.33], [7.69, 2.81, 9.27], [7.19, 1.3, 0.7], [3.81, 4.58, 2.17], [10.14, 10.94, 9.1], [10.15, 7.35, 4.55], [0.91, 6.37, 6.57], [9.21, 6.34, 1.99], [10.16, 4.23, 0.39], [6.45, 0.22, 3.42], [6.95, 0.99, 6.27], [6.88, 4.53, 4.2], [4.59, 2.1, 10.23], [8.29, 6.07, 10.17], [1.69, 3.14, 7.81], [4.51, 2.84, 7.51], [7.02, 0.1, 9.06], [4.69, 1.78, 4.71], [10.2, 4.27, 4.29], [6.36, 7.01, 2.58], [0.05, 6.41, 9.34], [6.03, 8.36, 10.08], [3.77, 1.85, 1.83], [9.79, 4.73, 7.65], [0.35, 9.77, 6.14], [8.36, 6.67, 6.39], [10.0, 0.73, 0.86], [2.92, 8.16, 6.9], [8.47, 9.65, 6.6], [3.3, 5.57, 8.05], [6.24, 8.73, 4.91], [1.17, 9.21, 8.93], [8.74, 8.33, 8.89], [6.94, 4.12, 1.39], [7.22, 3.54, 6.74], [2.16, 9.91, 0.9]]}}, "density": {"method": "The volume that VASP's r²SCAN+rVV10 gave after the learned potential's quench.", "known_error": "It was 4% from the measured density (root mean square) in 45 oxide glasses and dense films.", "g_per_cm3": 6.1}, "thermal_conductivity": {"method": "Calculated by the harmonic theory of Allen and Feldman, in r²SCAN+rVV10 without spin, by our plane-wave PAW DFT code. That relaxed the cell's atoms again at its volume, to 0.003 eV/Å, and found its force constants by perturbation theory, at 500 eV and Γ. They were interpolated to 4×4×4 wavevectors, with the long-ranged forces of the Born charges. A mode's diffusivity sums its couplings to the others by the heat flux, and we gave that sum's delta function a Gaussian's standard deviation of 1 meV, which is four spacings of the lower half of the modes. The modes have Bose–Einstein statistics, and the structure is frozen at every temperature. Anharmonicity, the long free paths of sound waves, any electrons' heat and a film's interfaces are left out.", "known_error": "It usually reads low, and it failed its check on films. For about 55 bulk oxide glasses at room temperature, it gave a median 0.8 of the measured value, and 0.65 to 1.1 for eight in ten. About a quarter of those were measured as diffusivities, which we multiplied by our own heat capacities. For 19 oxide and nitride films the median was 0.8 too, but that range was 0.5 to 1.6, and it predicted the changes between one laboratory's films no better than assuming none. In–Zn and In–Ga–Zn oxides read 0.45 to 0.75, and no oxide of Hf or Zr could be checked. Other temperatures are nearly unchecked, and the cold values can be much lower still, as Si₃N₄'s was at 100 K.", "cautions": ["Some of these results are doubtful; see the notes after them."], "at_300_k_w_per_m_k": 0.792, "along_x_y_and_z_at_300_k_w_per_m_k": [0.795, 0.78, 0.802], "by_temperature_w_per_m_k": {"100 K": 0.423, "150 K": 0.568, "200 K": 0.672, "250 K": 0.743, "300 K": 0.792, "400 K": 0.851, "500 K": 0.882, "600 K": 0.9}, "notes_on_the_results": {"cautions": ["In this cell, the Bragg reflections are near or over our limit for a glass, so there may be some crystalline order."]}}, "dielectric_response": {"method": "Perturbation theory in r²SCAN+rVV10 by our DFT code, on a shifted 2×2×2 mesh, with the ions' part from the harmonic modes at Γ. One soft mode can dominate that part in a cell.", "known_error": "These weren't themselves checked against measurements. In 356 oxide cells both constants were a median 2% above those of a method in VASP, whose static constant erred by about 25% against measured oxides. That one was 1.6 to 1.8 times too high for five of nine films with much La or Zr, and only 0.4 to 0.6 of the four highest measured constants, those of Nb₂O₅, SrTa₂O₆, LaLuO₃ and a bismuth borate.", "electronic_dielectric_constant": 4.22, "static_dielectric_constant": 14.5, "mean_born_charges_e": {"In": 3.19, "Mg": 2.02, "O": -2.11}}, "notes_on_the_results": {"remarks": ["3 of the 6 melts showed Bragg peaks at first, and ended amorphous only when cooled again, faster."]}, "run_times": ["r²SCAN+rVV10 relaxation, perturbation theory with a field and Allen–Feldman sums in our DFT code (102 atoms): 774 s on 16 vCPUs (AMD EPYC)."]}